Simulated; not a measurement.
{"formula": "Cu3(OH)2F4", "space_group": "P2_1/c", "property": "infrared spectrum", "method": {"name": "r²SCAN, from the harmonic vibrations at Γ and the Born charges, with those charges from Berry phases, and with the electronic permittivity in HSE06", "program": "dft", "known_error": "In our tests of r²SCAN on 200 measured infrared and Raman lines of 41 crystals, half of the frequencies were within 1.6% and nine in ten within 7%, soft ones worst, but no intensity was compared with a measurement; none of those tests was on a magnet."}, "notes": ["In our tests HSE06's electronic permittivity was 5% below the measured one in MnO, and 7 to 25% below PBEsol+U's in four oxides.", "By symmetry, the optical modes are 15Ag + 15Bg, seen in Raman spectra alone; and 17Au + 16Bu, seen in infrared spectra alone.", "Only a few kinds of bond are examined in naming a mode's motion, so it may also stretch others.", "The lines are at their harmonic, transverse frequencies. Stability away from Γ wasn't calculated. Intensities are areas, averaged over directions and for a mole of the formula as it's written. A relative one has the largest as 100, and is null where symmetry forbids the line. Brackets give the direction of the field that is absorbed. Only the main shares of the kinetic energy are given.", "Harmonic stretches of bonds to H lie several per cent above the real ones.", "The remaining notes are on the crystal's structure and ground state.", "r²SCAN can choose the wrong magnetic order, or give one to a crystal that really has none."], "caution": "The crystal's structure or ground state is in some doubt; see the notes after the results.", "structure": {"cell": {"a": 5.537, "b": 4.802, "c": 9.802, "beta": 121.45}, "sites": [["Cu", "2a", 0, 0, 0], ["Cu", "4e", 0.3372, 0.0466, 0.8251], ["O", "4e", 0.3309, 0.1669, 0.0147], ["H", "4e", 0.3349, 0.1366, 0.5451], ["F", "4e", 0.045, 0.2021, 0.1823], ["F", "4e", 0.3275, 0.6362, 0.1501]], "relaxed_in": "r²SCAN", "starting_structure": "a measured one from the Crystallography Open Database"}, "values": {"infrared_active_lines": 33, "strongest_line_cm-1": 3337, "its_intensity_km_per_mol": 2256, "total_intensity_km_per_mol": 5160, "highest_polar_longitudinal_frequency_cm-1": 3397, "lines": [{"frequency_cm-1": 78, "symmetry": "Ag", "relative_intensity": null, "raman_active": true, "kinetic_energy": "F 71%, Cu 26%"}, {"frequency_cm-1": 96, "symmetry": "Au (∥ b)", "relative_intensity": 0, "raman_active": false, "kinetic_energy": "Cu 72%, F 21%"}, {"frequency_cm-1": 102, "symmetry": "Bu (⊥ b)", "relative_intensity": 0, "raman_active": false, "kinetic_energy": "Cu 75%, F 19%"}, {"frequency_cm-1": 110, "symmetry": "Au (∥ b)", "relative_intensity": 0, "raman_active": false, "kinetic_energy": "Cu 55%, F 36%"}, {"frequency_cm-1": 113, "symmetry": "Bg", "relative_intensity": null, "raman_active": true, "kinetic_energy": "Cu 57%, F 42%"}, {"frequency_cm-1": 122, "symmetry": "Ag", "relative_intensity": null, "raman_active": true, "kinetic_energy": "Cu 52%, F 47%"}, {"frequency_cm-1": 132, "symmetry": "Bu (⊥ b)", "relative_intensity": 0, "raman_active": false, "kinetic_energy": "Cu 78%"}, {"frequency_cm-1": 134, "symmetry": "Au (∥ b)", "relative_intensity": 0, "raman_active": false, "kinetic_energy": "Cu 69%, F 20%"}, {"frequency_cm-1": 148, "symmetry": "Bg", "relative_intensity": null, "raman_active": true, "kinetic_energy": "F 56%, Cu 43%"}, {"frequency_cm-1": 149, "symmetry": "Ag", "relative_intensity": null, "raman_active": true, "kinetic_energy": "Cu 60%, F 34%"}, {"frequency_cm-1": 150, "symmetry": "Bu (⊥ b)", "relative_intensity": 4, "raman_active": false, "kinetic_energy": "F 57%, Cu 40%"}, {"frequency_cm-1": 155, "symmetry": "Au (∥ b)", "relative_intensity": 0, "raman_active": false, "kinetic_energy": "F 53%, Cu 44%"}, {"frequency_cm-1": 162, "symmetry": "Bg", "relative_intensity": null, "raman_active": true, "kinetic_energy": "F 65%, Cu 34%"}, {"frequency_cm-1": 175, "symmetry": "Au (∥ b)", "relative_intensity": 0, "raman_active": false, "kinetic_energy": "F 55%, Cu 42%"}, {"frequency_cm-1": 178, "symmetry": "Ag", "relative_intensity": null, "raman_active": true, "kinetic_energy": "F 74%, Cu 23%"}, {"frequency_cm-1": 187, "symmetry": "Bg", "relative_intensity": null, "raman_active": true, "kinetic_energy": "F 51%, Cu 48%"}, {"frequency_cm-1": 193, "symmetry": "Au (∥ b)", "relative_intensity": 5, "raman_active": false, "kinetic_energy": "F 58%, Cu 40%"}, {"frequency_cm-1": 196, "symmetry": "Bu (⊥ b)", "relative_intensity": 0, "raman_active": false, "kinetic_energy": "F 62%, Cu 36%"}, {"frequency_cm-1": 200, "symmetry": "Au (∥ b)", "relative_intensity": 3, "raman_active": false, "kinetic_energy": "Cu 65%, F 25%"}, {"frequency_cm-1": 201, "symmetry": "Bu (⊥ b)", "relative_intensity": 0, "raman_active": false, "kinetic_energy": "F 85%"}, {"frequency_cm-1": 204, "symmetry": "Bg", "relative_intensity": null, "raman_active": true, "kinetic_energy": "F 73%, Cu 25%"}, {"frequency_cm-1": 212, "symmetry": "Ag", "relative_intensity": null, "raman_active": true, "kinetic_energy": "F 57%, Cu 39%"}, {"frequency_cm-1": 227, "symmetry": "Bu (⊥ b)", "relative_intensity": 2, "raman_active": false, "kinetic_energy": "Cu 47%, F 43%"}, {"frequency_cm-1": 233, "symmetry": "Bu (⊥ b)", "relative_intensity": 2, "raman_active": false, "kinetic_energy": "Cu 57%, F 37%"}, {"frequency_cm-1": 236, "symmetry": "Au (∥ b)", "relative_intensity": 2, "raman_active": false, "kinetic_energy": "F 87%"}, {"frequency_cm-1": 246, "symmetry": "Ag", "relative_intensity": null, "raman_active": true, "kinetic_energy": "F 61%, Cu 37%"}, {"frequency_cm-1": 257, "symmetry": "Bg", "relative_intensity": null, "raman_active": true, "kinetic_energy": "F 51%, Cu 37%"}, {"frequency_cm-1": 285, "symmetry": "Bg", "relative_intensity": null, "raman_active": true, "kinetic_energy": "F 81%"}, {"frequency_cm-1": 292, "symmetry": "Ag", "relative_intensity": null, "raman_active": true, "kinetic_energy": "F 76%, Cu 16%"}, {"frequency_cm-1": 317, "symmetry": "Bg", "relative_intensity": null, "raman_active": true, "kinetic_energy": "O 46%, F 44%"}, {"frequency_cm-1": 327, "symmetry": "Bu (⊥ b)", "relative_intensity": 7, "raman_active": false, "kinetic_energy": "F 64%, Cu 24%"}, {"frequency_cm-1": 345, "symmetry": "Ag", "relative_intensity": null, "raman_active": true, "kinetic_energy": "O 48%, F 45%"}, {"frequency_cm-1": 348, "symmetry": "Au (∥ b)", "relative_intensity": 0, "raman_active": false, "kinetic_energy": "F 51%, Cu 34%"}, {"frequency_cm-1": 389, "symmetry": "Ag", "relative_intensity": null, "raman_active": true, "kinetic_energy": "O 64%, F 27%", "motion": "shifts OH groups"}, {"frequency_cm-1": 401, "symmetry": "Bu (⊥ b)", "relative_intensity": 2, "raman_active": false, "kinetic_energy": "F 61%, Cu 23%", "motion": "stretches Cu–F"}, {"frequency_cm-1": 401, "symmetry": "Au (∥ b)", "relative_intensity": 5, "raman_active": false, "kinetic_energy": "F 63%, O 21%", "motion": "stretches Cu–F"}, {"frequency_cm-1": 413, "symmetry": "Bg", "relative_intensity": null, "raman_active": true, "kinetic_energy": "O 80%", "motion": "shifts OH groups"}, {"frequency_cm-1": 432, "symmetry": "Ag", "relative_intensity": null, "raman_active": true, "kinetic_energy": "F 37%, O 37%, Cu 23%", "motion": "stretches Cu–F and Cu–O"}, {"frequency_cm-1": 451, "symmetry": "Bu (⊥ b)", "relative_intensity": 14, "raman_active": false, "kinetic_energy": "O 58%, Cu 22%", "motion": "shifts OH groups"}, {"frequency_cm-1": 463, "symmetry": "Au (∥ b)", "relative_intensity": 0, "raman_active": false, "kinetic_energy": "O 62%, Cu 23%", "motion": "shifts OH groups"}, {"frequency_cm-1": 465, "symmetry": "Bg", "relative_intensity": null, "raman_active": true, "kinetic_energy": "F 44%, O 37%, Cu 17%", "motion": "stretches Cu–F and Cu–O"}, {"frequency_cm-1": 471, "symmetry": "Au (∥ b)", "relative_intensity": 0, "raman_active": false, "kinetic_energy": "O 59%, Cu 21%", "motion": "shifts OH groups"}, {"frequency_cm-1": 475, "symmetry": "Bu (⊥ b)", "relative_intensity": 13, "raman_active": false, "kinetic_energy": "O 55%, Cu 25%, F 16%", "motion": "shifts OH groups"}, {"frequency_cm-1": 477, "symmetry": "Au (∥ b)", "relative_intensity": 4, "raman_active": false, "kinetic_energy": "F 55%, Cu 23%, O 20%", "motion": "stretches Cu–F"}, {"frequency_cm-1": 483, "symmetry": "Ag", "relative_intensity": null, "raman_active": true, "kinetic_energy": "F 65%, O 27%", "motion": "stretches Cu–F"}, {"frequency_cm-1": 496, "symmetry": "Bu (⊥ b)", "relative_intensity": 5, "raman_active": false, "kinetic_energy": "F 46%, O 36%, Cu 16%", "motion": "stretches Cu–F and Cu–O"}, {"frequency_cm-1": 503, "symmetry": "Bg", "relative_intensity": null, "raman_active": true, "kinetic_energy": "O 51%, F 42%", "motion": "shifts OH groups"}, {"frequency_cm-1": 504, "symmetry": "Au (∥ b)", "relative_intensity": 1, "raman_active": false, "kinetic_energy": "O 51%, F 27%, Cu 19%", "motion": "stretches Cu–O and Cu–F"}, {"frequency_cm-1": 519, "symmetry": "Bu (⊥ b)", "relative_intensity": 2, "raman_active": false, "kinetic_energy": "O 47%, F 34%, Cu 16%", "motion": "stretches Cu–F and Cu–O"}, {"frequency_cm-1": 525, "symmetry": "Ag", "relative_intensity": null, "raman_active": true, "kinetic_energy": "O 82%", "motion": "shifts OH groups"}, {"frequency_cm-1": 544, "symmetry": "Bg", "relative_intensity": null, "raman_active": true, "kinetic_energy": "F 41%, O 40%, Cu 17%", "motion": "stretches Cu–F and Cu–O"}, {"frequency_cm-1": 941, "symmetry": "Bg", "relative_intensity": null, "raman_active": true, "kinetic_energy": "H 91%", "motion": "turns OH groups"}, {"frequency_cm-1": 942, "symmetry": "Bu (⊥ b)", "relative_intensity": 13, "raman_active": false, "kinetic_energy": "H 91%", "motion": "turns OH groups"}, {"frequency_cm-1": 942, "symmetry": "Ag", "relative_intensity": null, "raman_active": true, "kinetic_energy": "H 91%", "motion": "turns OH groups"}, {"frequency_cm-1": 966, "symmetry": "Au (∥ b)", "relative_intensity": 0, "raman_active": false, "kinetic_energy": "H 89%", "motion": "turns OH groups"}, {"frequency_cm-1": 995, "symmetry": "Au (∥ b)", "relative_intensity": 0, "raman_active": false, "kinetic_energy": "H 93%", "motion": "turns OH groups"}, {"frequency_cm-1": 997, "symmetry": "Bu (⊥ b)", "relative_intensity": 9, "raman_active": false, "kinetic_energy": "H 93%", "motion": "turns OH groups"}, {"frequency_cm-1": 1049, "symmetry": "Ag", "relative_intensity": null, "raman_active": true, "kinetic_energy": "H 95%", "motion": "turns OH groups"}, {"frequency_cm-1": 1051, "symmetry": "Bg", "relative_intensity": null, "raman_active": true, "kinetic_energy": "H 95%", "motion": "turns OH groups"}, {"frequency_cm-1": 3331, "symmetry": "Ag", "relative_intensity": null, "raman_active": true, "kinetic_energy": "H 94%", "motion": "stretches O–H"}, {"frequency_cm-1": 3333, "symmetry": "Bu (⊥ b)", "relative_intensity": 31, "raman_active": false, "kinetic_energy": "H 94%", "motion": "stretches O–H"}, {"frequency_cm-1": 3337, "symmetry": "Au (∥ b)", "relative_intensity": 100, "raman_active": false, "kinetic_energy": "H 94%", "motion": "stretches O–H"}, {"frequency_cm-1": 3340, "symmetry": "Bg", "relative_intensity": null, "raman_active": true, "kinetic_energy": "H 94%", "motion": "stretches O–H"}]}, "ground_state": {"method": "r²SCAN", "program": "dft", "energy_above_hull_meV_per_atom": 0, "magnetic_order": "ferrimagnetic", "kind_of_order_is_decided_in_this_method": false}, "notes_on_the_results": {"notes": ["The Born charges, as means over directions and each element's atoms, are 1.98 for Cu, −1.26 for O, 0.56 for H and −1.14 for F. A line's dipole needn't follow from the mean Born charges, since their principal values run from 1.57 to 2.44 for Cu, from 0.22 to 1.22 for H and from −1.73 to −0.57 for F.", "The remaining notes are on the crystal's structure and ground state.", "The magnetic order is undecided, since the lowest states are too close to rank with confidence.", "Without a U, the gap in r²SCAN of a compound with moments on an open d shell can be several times too narrow."]}, "run_times": {"this_property": ["r²SCAN finite-difference Γ-point phonons with their ground state (22 atoms, 120 k-points, spin-polarised): 10 min on 16 vCPUs (Intel Xeon).", "r²SCAN single point with Berry-phase polarisation, 34 runs (22 atoms, 280 k-points, spin-polarised): 25 to 99 s each on 16 vCPUs, summing to 37 min.", "HSE06 single point (22 atoms, 36 k-points, spin-polarised): 65 s on 16 vCPUs (Intel Xeon).", "HSE06 DFPT permittivity and Born charges with their ground state (22 atoms, 36 k-points, further k-points of its own for the field's response, spin-polarised): 8.0 min on 32 vCPUs (Intel Xeon).", "Together these used 17 vCPU-hours."]}}